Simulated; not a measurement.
{"film": "amorphous InGaZnO₄ of low density (4.75 g/cm³)", "defect": "one added H", "method": "Plane-wave PAW DFT in VASP 6.6.1, with the potentials In_d, Ga_d_GW, Zn, O and H, at 450 eV, in a periodic amorphous cell of about 72 metal atoms, made self-consistent at the one k-point (¼, ¼, ¼). Each run begins with a rough one in PBEsol, which in a charged cell gives a BRMIX warning, as it starts from neutral atoms. Every run is a single point at a structure that r²SCAN relaxed in our DFT code, in a cell that a learned potential had quenched. A defect's structure is a minimum from a search about one site. It needn't be the lowest there, nor its charge the stable one. The cell has one defect for about 100 O, and a uniform background cancels any charge. Its O are matched to the perfect film's by the least movement, which also names any vacant site, and a distance from the defect is from the nearest of that site and its H. r²SCAN and LAK are meta-GGAs, and HSE06 is a screened hybrid. A quadrupole coupling, as NMR sees it, is C_Q = eQV_zz/h, where V_zz is the largest principal value in size of the electric field gradient at the nucleus, with the atoms at rest and no spin. η is that tensor's asymmetry, from 0 to 1, and near 1 the sign of C_Q means little. Q is 2.85783 for ²H, −25.58 for ¹⁷O, 772 for ¹¹⁵In, 107 for ⁷¹Ga and 122 for ⁶⁷Zn, in mb (Pyykkö, Mol. Phys. 116, 1328, 2018), the last good to 8%. The cores are frozen, so their polarisation is left out. The atoms described are any H, any hydroxyl's O, the nearest metal to any H on metal and, where electrons are trapped, the nearby metal or pair of metals whose spheres gain most s electrons in r²SCAN. Beside an H, those must also match the metals that hold the electrons in our DFT code. If that leaves no O or no metal, the most changed one is added, which is that within 4 Å whose 1s level the defect moves most, up or down. In, Ga and Zn count as bonded to O within 2.65, 2.35 and 2.5 Å, and to H within 2.45, 2.2 and 2.25, and H to O within 1.3.", "film's_making": "The film is modelled by 8 cubic, periodic and stoichiometric cells of 168 atoms, with no surface and no hydrogen of their own. A learned potential cooled each from a melt, at 10 K/ps from 1,900 to 700 K, in a swollen box that it then released, which left it less dense, with wider voids. r²SCAN relaxed the cells to zero pressure, though a cube keeps a shear stress of about 1 GPa, and aged them: it put a vacancy (neutral, and +2) or a proton at each O, or a hydride beside each metal atom, relaxed, undid that and relaxed again, and kept any form that was over 0.04 eV lower with no O–O or metal–metal bond. A wider search can still find lower ones. A sputtered or ALD film isn't made so, and its structure may differ.", "known_errors": "Against PySCF's r²SCAN with all electrons in 11 small molecules, the gradients at In, Ga and Zn were on average 10 to 12% too small with the usual potentials, and 2 to 4% with semicore ones, which free the next s and p shells. With either they were about 4% too small at O, and 3% too large at H. In four cells of amorphous InGaZnO₄, semicore potentials raised In's by 10%, Ga's by 9% and Zn's by 4%. No value here is corrected for that. In five defects' cells with the usual potentials, a cutoff of 600 eV or four k-points moved an element's in r²SCAN by under 1% on average. No larger cell was tried, and no second code has repeated a film.", "lab_check": "Against seven measured couplings of Zn, Ga and O in crystalline oxides and hydroxides, r²SCAN's median miss was 20%, which misses our bar of 15%, LAK's 20% and HSE06's 18%. r²SCAN's were 20 to 26% too small at three Ga, 43% at the one Zn, and up to 17% too large at three O. With semicore potentials, which we tried afterwards, its median miss was 18%. We found none at In or H, or in a film.", "series": "Quadrupole couplings: added H atoms in amorphous InGaZnO₄ of low density (4.75 g/cm³)", "cell": {"name": "cell 4, site 149", "atoms_with_no_defect": "In24 Ga24 Zn24 O96", "side_Å": 13.71, "film's_density_g/cm³": 4.75}, "charge": "+1", "hydrogen_is": "a hydroxyl", "atoms_within_4_Å_of_the_defect_or_described_below,_by_their_numbers_in_this_cell,_xyz_in_Å": "H 168: 0.00 0.00 0.00; O 153: 0.02 -1.00 0.30; O 149: -0.20 1.40 -0.44; Zn 57: -1.30 -1.85 -1.09; In 20: 0.14 -0.88 2.39; Ga 35: -0.76 1.22 -2.16; Zn 56: 1.53 -2.01 -0.65; Zn 61: -0.74 2.52 0.94; O 104: 2.66 -0.34 -0.90; O 167: 1.80 0.66 2.17; O 107: -1.92 -0.33 -2.45; O 111: 0.75 0.77 -3.08; O 75: 0.22 -2.69 -1.85; O 127: -3.02 -1.60 -0.36; In 17: 3.12 1.37 0.49; Ga 41: 2.39 0.83 -2.33; O 133: -2.22 1.68 2.08; O 150: -1.47 -2.24 2.69; O 88: 1.84 -2.00 2.85; O 114: 0.21 2.69 2.92", "about_this_form": ["The film doesn't go back once this defect is undone, so its changes include a lasting rearrangement."], "nuclei": [{"nucleus": "²H of atom 168", "is": "a hydroxyl's H", "neighbours_(and_how_many_O_each_metal_has)": "nearest O at 1.042 and 1.48 Å; its O has Zn at 2.05 Å (4 O), In at 2.10 Å (5 O), Zn at 2.10 Å (4 O)", "C_Q_MHz": {"r²SCAN": 0.116, "LAK": 0.111, "HSE06": 0.114}, "η": {"r²SCAN": 0.18, "LAK": 0.19, "HSE06": 0.18}}, {"nucleus": "¹⁷O of atom 153", "is": "a hydroxyl's O", "neighbours_(and_how_many_O_each_metal_has)": "Zn at 2.05 Å (4 O), In at 2.10 Å (5 O), Zn at 2.10 Å (4 O); H at 1.042 Å", "from_the_defect_Å": 1.04, "in_the_perfect_film": "Zn at 2.05 Å (4 O), Zn at 2.05 Å (4 O), In at 2.10 Å (5 O), In at 2.21 Å (5 O)", "moved_from_there_Å": 0.47, "in_the_perfect_film_in_r²SCAN": {"C_Q_MHz": 2.39, "η": 0.78}, "C_Q_MHz": {"r²SCAN": 3.62, "LAK": 3.58, "HSE06": 3.72}, "η": {"r²SCAN": 0.49, "LAK": 0.68, "HSE06": 0.44}}, {"nucleus": "⁷¹Ga of atom 35", "is": "the most changed metal within 4 Å", "neighbours": "O at 1.79, 1.82, 1.83 and 1.96 Å; nearest metal Zn at 3.17 Å", "from_the_defect_Å": 2.59, "in_the_perfect_film": "O at 1.79, 1.82, 1.85 and 1.95 Å; nearest metal Zn at 3.12 Å", "moved_from_there_Å": 0.21, "in_the_perfect_film_in_r²SCAN": {"C_Q_MHz": -20.6, "η": 0.73}, "C_Q_MHz": {"r²SCAN": 23.1, "LAK": 23.1, "HSE06": 24.3}, "η": {"r²SCAN": 0.76, "LAK": 0.76, "HSE06": 0.76}}], "other_atoms_within_4_Å": {"columns": "the atom (and its neighbours), its distance from the defect in Å, C_Q in MHz in the perfect film in r²SCAN, the same here in r²SCAN, LAK and HSE06, and η here in r²SCAN", "rows": ["O 149 (GaZn, was InGaZn) 1.48 5.86 -4.54 -4.15 -4.75 0.77", "Zn 57 (4 O) 2.51 -31.1 -37.9 -37.8 -40.0 0.30", "In 20 (5 O) 2.55 -180 177 175 186 0.88", "Zn 56 (4 O) 2.61 -26.1 23.6 24.0 23.9 0.81", "Zn 61 (4 O) 2.79 35.1 34.8 35.0 -35.9 0.96", "O 104 (In2GaZn) 2.83 2.88 3.20 3.05 3.34 0.43", "O 167 (In3Ga) 2.89 2.36 1.08 1.05 1.10 0.21", "O 107 (In2GaZn) 3.12 3.15 3.01 2.93 3.11 0.36", "O 111 (Ga2Zn) 3.26 5.39 5.23 4.75 5.42 0.71", "O 75 (GaZn2) 3.27 4.83 4.96 4.63 5.13 0.45", "O 127 (In2Zn) 3.43 5.07 4.92 4.43 5.22 0.32", "In 17 (5 O) 3.44 -175 368 361 390 0.55", "Ga 41 (4 O) 3.44 19.4 20.1 20.2 21.0 0.76", "O 133 (Ga2Zn) 3.48 4.11 4.05 3.74 -4.25 0.98", "O 150 (In2GaZn) 3.80 2.01 1.38 1.14 1.54 0.56", "O 88 (InGaZn) 3.94 3.83 4.27 4.00 4.45 0.48", "O 114 (In2GaZn) 3.98 -2.27 2.45 2.30 2.57 0.95"]}, "run_times": ["r²SCAN ground state, with core levels and field gradients, in VASP, 2 runs (168 to 169 atoms): 566 to 671 s each on 16 vCPUs (AMD EPYC, Intel Xeon).", "LAK ground state, with core levels and field gradients, in VASP (169 atoms): 1,191 s on 16 vCPUs (AMD EPYC).", "HSE06 ground state, with core levels and field gradients, in VASP (169 atoms): 3,945 s on 16 vCPUs (AMD EPYC)."]}